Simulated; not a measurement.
{"material": "amorphous In₀.₇Ca₀.₃O₁.₃₅ on 4H-SiC", "family": "amorphous insulators on GaN and silicon carbide", "design": {"channel": "4H-SiC", "host": "In", "guest": "Ca", "share": 0.3, "nitrogen": 0}, "what": "one cell of amorphous In₀.₇Ca₀.₃O₁.₃₅", "formula": "Ca15In34O66", "method": "Quenched from the melt with the learned potential PET-MAD, which also gave the vibrations, and relaxed with its cell in r²SCAN (our DFT code). The gap with vibrations is from one snapshot, so its difference from the gap at rest is noisy. A gap is at Γ. It passes over one filled level for every 20 anions, and up to as many empty ones that are spread over fewer than ten atoms. The optical permittivity is from r²SCAN in VASP.", "check_against_measurements": {"summary": "Barriers for holes were compared with 18 photoemission values from three groups, mostly of simple oxides on GaN. A change of insulator within one group's values was 0.63 eV off, against 1.03 eV for predicting no change, but among the metal oxides alone it was hardly better than predicting no change. Barriers for electrons failed the same check (1.6 eV off, no better than no change), and oxynitrides, the interface's own dipole and the other properties are unchecked.", "properties": {"barrier for holes": {"bar": "missed, with an error in a change of 0.63 eV, where 0.5 was allowed and predicting no change gives 1.03", "least_change_taken_as_resolved": "0.65 eV"}}, "failed": {"barrier for electrons": "an error in a change of 1.63 eV, against a bar of 0.50 and 1.60 for predicting no change"}}, "known_limit": "Against 12 measured cases on GaN and SiC, ten of this method's conduction edges were within about 0.8 eV, as often high as low. MgO's was about 3 eV too low, and that of an oxide of Al and Ti 1.5 eV too high. So a change in the barrier for electrons between insulators was no better than predicting none.", "caveats": ["By our own rule, a cell is partly crystallised if its cations' strongest Bragg peak is over half a perfect crystal's. Glassy ones have 0.15 to 0.4 of it, and some lie between.", "The hybrid's gaps of these glasses can miss those of real films by about 2 eV either way. Silica's is 9.9 eV against a measured 8.9 (Afanas'ev and Stesmans, 2000), and MgO's barriers on GaN are 2.3 eV for holes and 0.1 for electrons, against a measured 1.2 and 2.8 (Supardan and colleagues, 2019)."], "quench_ps": 13.8, "partly_crystallised": false, "density_g_cm3": 5.488, "optical_permittivity_zz": 4.007, "gap_ev": {"r2scan": 1.751, "hse06": 2.678, "dielectric_dependent_pbe0": 3.396, "dielectric_dependent_pbe0_with_vibrations": 3.169}, "cations": {"Ca": {"anions_around": 5.8, "median_bond_angstrom": 2.355}, "In": {"anions_around": 5.176, "median_bond_angstrom": 2.149}}, "largest_force_left_ev_angstrom": 0.018, "structure_from_learned_potential": {"lattice_angstrom": [[11.936, 0.0, 0.0], [0.0, 11.936, 0.0], [0.0, 0.0, 11.936]], "sites_fractional": [["In", 0.6643, 0.9123, 0.545], ["Ca", 0.7114, 0.158, 0.2878], ["Ca", 0.8755, 0.8564, 0.2566], ["Ca", 0.1627, 0.3932, 0.8087], ["In", 0.1534, 0.1565, 0.1065], ["O", 0.0591, 0.8126, 0.2935], ["O", 0.8579, 0.6833, 0.3448], ["O", 0.6366, 0.7691, 0.6572], ["In", 0.5516, 0.8565, 0.2655], ["In", 0.2049, 0.733, 0.5269], ["O", 0.9286, 0.0902, 0.6192], ["O", 0.5148, 0.6691, 0.2437], ["Ca", 0.3281, 0.5925, 0.3303], ["O", 0.8993, 0.5638, 0.5643], ["O", 0.9376, 0.3167, 0.5026], ["O", 0.8827, 0.1121, 0.3748], ["O", 0.8053, 0.5255, 0.874], ["O", 0.277, 0.086, 0.6829], ["O", 0.9795, 0.2124, 0.8482], ["Ca", 0.5147, 0.7242, 0.7995], ["O", 0.2547, 0.7924, 0.9942], ["In", 0.9082, 0.581, 0.7435], ["Ca", 0.9342, 0.6223, 0.0124], ["Ca", 0.6345, 0.3402, 0.7651], ["In", 0.1976, 0.1642, 0.5359], ["O", 0.7522, 0.2918, 0.1625], ["In", 0.0175, 0.2282, 0.3579], ["O", 0.7068, 0.9867, 0.7104], ["O", 0.5144, 0.3624, 0.6116], ["Ca", 0.6581, 0.5827, 0.9898], ["O", 0.0229, 0.9612, 0.8256], ["In", 0.8911, 0.3595, 0.8974], ["In", 0.4118, 0.4829, 0.895], ["O", 0.1455, 0.6024, 0.427], ["O", 0.4693, 0.8675, 0.1009], ["O", 0.2797, 0.7549, 0.2285], ["O", 0.5687, 0.4175, 0.9385], ["In", 0.3949, 0.707, 0.1076], ["O", 0.0356, 0.8189, 0.5521], ["In", 0.4869, 0.0866, 0.4501], ["O", 0.9866, 0.4323, 0.0249], ["In", 0.6503, 0.9059, 0.0377], ["O", 0.4067, 0.4476, 0.4271], ["In", 0.9644, 0.9434, 0.9877], ["In", 0.5585, 0.3675, 0.435], ["O", 0.9806, 0.4235, 0.7517], ["O", 0.2123, 0.791, 0.6999], ["O", 0.4548, 0.5608, 0.7427], ["O", 0.4157, 0.884, 0.7941], ["In", 0.1646, 0.4453, 0.0859], ["In", 0.1322, 0.7852, 0.13], ["O", 0.4818, 0.2245, 0.0695], ["O", 0.2863, 0.1286, 0.218], ["O", 0.0322, 0.6709, 0.8386], ["O", 0.9585, 0.7979, 0.0769], ["O", 0.9471, 0.4613, 0.3201], ["In", 0.3282, 0.9224, 0.6453], ["In", 0.9633, 0.2638, 0.6716], ["O", 0.5394, 0.0041, 0.9424], ["O", 0.3666, 0.2015, 0.5027], ["O", 0.6665, 0.5309, 0.4122], ["O", 0.0323, 0.2654, 0.1893], ["O", 0.7803, 0.2556, 0.68], ["O", 0.4926, 0.9865, 0.5984], ["O", 0.8297, 0.8904, 0.4664], ["In", 0.7492, 0.8355, 0.7905], ["In", 0.3715, 0.9268, 0.9626], ["O", 0.3706, 0.6614, 0.5185], ["Ca", 0.1394, 0.1116, 0.8161], ["In", 0.8242, 0.4499, 0.4468], ["In", 0.6382, 0.2881, 0.0351], ["O", 0.7055, 0.8023, 0.1782], ["O", 0.2435, 0.5118, 0.9399], ["O", 0.4645, 0.6352, 0.9697], ["In", 0.3721, 0.5011, 0.5997], ["O", 0.8722, 0.7552, 0.7008], ["O", 0.4349, 0.9788, 0.3232], ["Ca", 0.3196, 0.3059, 0.3172], ["In", 0.6969, 0.6376, 0.2647], ["In", 0.3991, 0.2358, 0.6709], ["In", 0.8891, 0.3967, 0.1688], ["O", 0.5091, 0.1846, 0.7947], ["O", 0.2776, 0.071, 0.9493], ["O", 0.2055, 0.2827, 0.997], ["In", 0.0254, 0.6285, 0.3036], ["O", 0.781, 0.549, 0.1339], ["O", 0.0822, 0.6071, 0.1385], ["O", 0.5151, 0.2193, 0.3243], ["O", 0.2125, 0.5108, 0.6644], ["O", 0.1628, 0.3004, 0.4241], ["O", 0.6168, 0.8044, 0.4155], ["O", 0.345, 0.333, 0.809], ["In", 0.5434, 0.0167, 0.7705], ["Ca", 0.0941, 0.4471, 0.5284], ["Ca", 0.223, 0.6692, 0.8446], ["In", 0.882, 0.7321, 0.5155], ["O", 0.2678, 0.8909, 0.4891], ["O", 0.1103, 0.0695, 0.4187], ["O", 0.7974, 0.9568, 0.9365], ["O", 0.7481, 0.2585, 0.9065], ["O", 0.1383, 0.2597, 0.6694], ["O", 0.624, 0.0224, 0.1822], ["O", 0.2802, 0.4537, 0.2088], ["Ca", 0.2355, 0.9431, 0.3172], ["Ca", 0.5583, 0.6639, 0.5131], ["O", 0.078, 0.0007, 0.1037], ["O", 0.7202, 0.3066, 0.4256], ["Ca", 0.8251, 0.1046, 0.8072], ["In", 0.0401, 0.8183, 0.7332], ["In", 0.4608, 0.0994, 0.1906], ["In", 0.7921, 0.1755, 0.5251], ["In", 0.3722, 0.2161, 0.9377], ["In", 0.9757, 0.9844, 0.4879], ["O", 0.6623, 0.7625, 0.9182], ["O", 0.6616, 0.0726, 0.4653]]}, "structure_after_r2scan": {"lattice_angstrom": [[11.895, 0.143, 0.179], [0.143, 11.851, -0.328], [0.179, -0.328, 11.951]], "sites_fractional": [["In", 0.6652, 0.9112, 0.5449], ["Ca", 0.7182, 0.1589, 0.2839], ["Ca", 0.8495, 0.8619, 0.2694], ["Ca", 0.1589, 0.4054, 0.8024], ["In", 0.1612, 0.1506, 0.1023], ["O", 0.0393, 0.832, 0.3112], ["O", 0.852, 0.6842, 0.3483], ["O", 0.6408, 0.7643, 0.6512], ["In", 0.5497, 0.8478, 0.2642], ["In", 0.202, 0.7321, 0.5285], ["O", 0.9518, 0.0823, 0.6031], ["O", 0.5057, 0.6679, 0.2427], ["Ca", 0.331, 0.5934, 0.3267], ["O", 0.8939, 0.5594, 0.5659], ["O", 0.9413, 0.3083, 0.4972], ["O", 0.8882, 0.0937, 0.3612], ["O", 0.808, 0.5336, 0.8818], ["O", 0.2814, 0.0874, 0.6784], ["O", 0.9823, 0.2168, 0.8418], ["Ca", 0.5165, 0.721, 0.7978], ["O", 0.2534, 0.7964, 0.9987], ["In", 0.9092, 0.583, 0.7469], ["Ca", 0.9343, 0.6251, 0.0182], ["Ca", 0.6369, 0.328, 0.7649], ["In", 0.2023, 0.1613, 0.5298], ["O", 0.7521, 0.2916, 0.1625], ["In", 0.0231, 0.2122, 0.3525], ["O", 0.7054, 0.9877, 0.7134], ["O", 0.5092, 0.3706, 0.6181], ["Ca", 0.6568, 0.5933, 0.0002], ["O", 0.0144, 0.9678, 0.8307], ["In", 0.89, 0.3653, 0.8969], ["In", 0.4089, 0.4874, 0.9008], ["O", 0.1466, 0.6024, 0.4198], ["O", 0.46, 0.8791, 0.1075], ["O", 0.2672, 0.7616, 0.2332], ["O", 0.5677, 0.4218, 0.9384], ["In", 0.3843, 0.7168, 0.1076], ["O", 0.0334, 0.8045, 0.5558], ["In", 0.496, 0.0906, 0.4516], ["O", 0.9898, 0.4327, 0.0262], ["In", 0.6481, 0.9058, 0.0368], ["O", 0.408, 0.4488, 0.4254], ["In", 0.9589, 0.9438, 0.9937], ["In", 0.5595, 0.3651, 0.4392], ["O", 0.9764, 0.4227, 0.7484], ["O", 0.2115, 0.7992, 0.702], ["O", 0.4146, 0.5768, 0.7536], ["O", 0.4164, 0.8829, 0.7907], ["In", 0.1666, 0.4531, 0.0865], ["In", 0.1208, 0.8017, 0.1395], ["O", 0.4844, 0.2276, 0.0743], ["O", 0.2949, 0.1216, 0.2099], ["O", 0.0338, 0.6743, 0.8402], ["O", 0.9483, 0.806, 0.088], ["O", 0.9487, 0.4621, 0.3212], ["In", 0.3327, 0.9194, 0.6418], ["In", 0.9689, 0.259, 0.6654], ["O", 0.5318, 0.0042, 0.9466], ["O", 0.3711, 0.2065, 0.5052], ["O", 0.6652, 0.5245, 0.4108], ["O", 0.026, 0.2515, 0.1863], ["O", 0.7867, 0.2423, 0.6774], ["O", 0.4964, 0.9848, 0.5959], ["O", 0.8332, 0.8899, 0.4789], ["In", 0.7451, 0.8391, 0.791], ["In", 0.3657, 0.928, 0.9627], ["O", 0.3702, 0.6654, 0.5221], ["Ca", 0.1402, 0.1119, 0.8113], ["In", 0.8243, 0.4415, 0.4474], ["In", 0.6376, 0.2981, 0.0388], ["O", 0.698, 0.7867, 0.168], ["O", 0.2388, 0.522, 0.9433], ["O", 0.4674, 0.6417, 0.9726], ["In", 0.3662, 0.5054, 0.5987], ["O", 0.8731, 0.754, 0.7065], ["O", 0.4426, 0.9804, 0.3264], ["Ca", 0.3246, 0.3062, 0.31], ["In", 0.6961, 0.6325, 0.27], ["In", 0.3943, 0.2399, 0.6753], ["In", 0.8935, 0.3907, 0.1693], ["O", 0.5061, 0.1866, 0.7953], ["O", 0.2751, 0.0761, 0.9456], ["O", 0.2096, 0.2864, 0.0082], ["In", 0.0216, 0.6344, 0.3083], ["O", 0.7798, 0.5403, 0.1358], ["O", 0.0796, 0.618, 0.143], ["O", 0.5209, 0.2167, 0.3239], ["O", 0.2008, 0.5159, 0.6551], ["O", 0.1668, 0.293, 0.416], ["O", 0.6282, 0.7976, 0.4065], ["O", 0.3399, 0.3365, 0.8179], ["In", 0.5387, 0.0163, 0.7737], ["Ca", 0.0911, 0.4472, 0.5151], ["Ca", 0.2298, 0.6723, 0.837], ["In", 0.8728, 0.728, 0.5233], ["O", 0.2619, 0.8906, 0.4898], ["O", 0.121, 0.0657, 0.4085], ["O", 0.7947, 0.958, 0.9379], ["O", 0.7498, 0.2618, 0.9069], ["O", 0.1452, 0.2633, 0.6662], ["O", 0.6355, 0.018, 0.1818], ["O", 0.2818, 0.4542, 0.2074], ["Ca", 0.2541, 0.9461, 0.317], ["Ca", 0.556, 0.6665, 0.5051], ["O", 0.087, 0.9923, 0.0985], ["O", 0.7222, 0.2989, 0.4347], ["Ca", 0.8348, 0.1007, 0.8058], ["In", 0.0382, 0.8193, 0.7363], ["In", 0.4703, 0.0924, 0.1849], ["In", 0.8059, 0.1595, 0.5184], ["In", 0.3736, 0.2211, 0.9438], ["In", 0.9972, 0.959, 0.4663], ["O", 0.659, 0.7642, 0.9148], ["O", 0.6677, 0.0668, 0.4617]]}, "run_times": ["r²SCAN and HSE06 on the channel's crystal in our DFT code (8 atoms): 8 s on 16 vCPUs (Intel Xeon).", "melt, quench and vibrations of the glass with PET-MAD, 6 runs (115 atoms): 1,705 to 2,673 s each on 4 vCPUs (AMD EPYC).", "r²SCAN relaxation of the glass in our DFT code, 6 runs (115 atoms): 156 to 568 s each on 16 vCPUs (Intel Xeon).", "levels of the glass in our DFT code, once with HSE06 and twice with dielectric-dependent PBE0, 6 runs (115 atoms): 497 to 1,709 s each on 16 vCPUs (Intel Xeon).", "melt and quench of the insulator on the channel with PET-MAD, 10 runs (288 atoms): 1,103 to 1,946 s each on 16 vCPUs (AMD EPYC).", "r²SCAN relaxation of the stack in our DFT code, 10 runs (384 atoms): 198 to 537 s each on 16 vCPUs (AMD EPYC, Intel Xeon)."]}